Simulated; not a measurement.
{"formula": "CaLaPd4", "space_group": "F-43m", "property": "optical response and colour of a metal", "method": {"name": "r²SCAN", "program": "dft", "known_error": "In our tests on 21 metals, its reflectance near 633 nm missed the measured one by 4 percentage points in the median, but by 19 to 28 in copper, TiN and AuAl₂, and in an earlier test by 38 in VN."}, "notes": ["The spectrum is that of independent particles, without local fields or spin–orbit coupling. The free electrons' damping isn't calculated, but taken as 0.1 eV. The transitions between bands are smeared by 0.1 eV, and their lifetimes, which would smooth peaks and dips, are left out.", "A reflectance is a flat surface's at normal incidence, and the colour is that of its mirror reflection in daylight. They and ε are means over polarisations. The film is free-standing and has that mean ε, and the sunlight is AM1.5G. The sphere is far smaller than the wavelength, and a value for a range is a mean over photon energy. The dip is the lowest clear local minimum from 390 to 750 nm, and its place is only rough.", "r²SCAN misplaces the f levels of La, so the transitions from or to them are unreliable.", "The lowest plasmon is taken as the first energy at which ε₁ rises through zero with an ε₂ under 2, or under 5 if that zero is sharp. The strongest peak of energy loss can lie far higher. Over 8 eV ε₁ often grazes zero, so the plasmon can be many eV wide, and another zero could have counted. Its energy hasn't been tested against measurement."], "structure": {"cell": {"a": 7.755}, "sites": [["Ca", "4a", 0, 0, 0], ["La", "4c", 0.25, 0.25, 0.25], ["Pd", "16e", 0.6254, 0.6254, 0.6254]], "relaxed_in": "r²SCAN", "starting_structure": "a calculated one from the Open Quantum Materials Database"}, "values": {"unscreened_plasma_energy_of_free_electrons_eV": 3.57, "lowest_plasmon_eV": 8.55, "interband_onset_eV": null, "reflectance_percent": {"450 nm": 46, "550 nm": 48, "633 nm": 63, "650 nm": 65}, "permittivity_at_633_nm": {"ε1": -8.7, "ε2": 18}, "dip_in_reflectance": {"wavelength_nm": 510, "reflectance_percent": 43}, "interband_ε2": {"0.5 eV": 34, "0.75 eV": 30, "1 eV": 39, "1.25 eV": 29, "1.5 eV": 27, "2 eV": 16, "3 eV": 17, "5 eV": 7.5}, "plasmonic_quality_−ε1/ε2_at_633_nm": 0.5, "colour_CIELAB": {"L*": 76, "a*": 10, "b*": 4, "C*": 11}, "sunlight_absorbed_by_an_opaque_piece_percent": 43, "daylight_through_a_10_nm_film_percent": 32, "absorption_of_a_small_sphere_in_water_um2_per_um3": {"400 to 700 nm": 16, "700 to 1350 nm": 4.5}, "mean_interband_ε2_from_800_to_2500_nm": 32}, "ground_state": {"method": "r²SCAN", "program": "dft", "energy_above_hull_meV_per_atom": 6, "magnetic_order": "none"}, "notes_on_the_results": {"notes": ["The mean ε₁ first rises through zero at 0.65 eV, but with an ε₂ of 34 that is too damped to count as a plasmon. The lowest zero that is sharp, or has little loss, is the plasmon at 8.55 eV.", "Up to 8 eV, the mean ε₂ of the transitions between bands has local peaks of 41 at 1.0 eV and 17 at 3.0 eV. It is already over 1 at 0.3 eV, the lowest energy that is looked at, so no onset is given. A clear window, in which it stays under 1 just above the plasmon, is looked for only where the plasmon lies under 5 eV.", "Between 0.5 and 5 eV, a small sphere of it in water absorbs with its most prominent peak at 2.32 eV, where its cross-section for each volume is 19 μm² per μm³ and ε is −0.41 + 12i. By 5 eV that cross-section has risen further, to 71. The sphere's plasmon needs ε₁ near −3.5 and a small ε₂."]}, "run_times": {"this_property": ["r²SCAN single point with independent-particle optics (6 atoms, 8×8×8 k-mesh, 119 bands, k·p interpolation between the k-points): 49 s on 4 vCPUs (AMD EPYC)."]}}